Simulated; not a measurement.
{"fragment": "HCO", "formula": "CHO", "covered_by": "hfac*, 3 in the cell, or 1.7 a nm²", "abbreviations": {"hfac": "hexafluoroacetylacetonate, C5HO2F6"}, "face": "Rh(211)", "about": "Part of a network of reactions for the thermal atomic layer deposition of Rh on itself. The slab was cut from the crystal at rev-vdW-DF2's lattice (a = 3.811 Å), and is 8.4 Å thick, with its lowest 50% of atoms held. It has (111) terraces three atoms wide, between (100) steps. In rev-vdW-DF2's tests of this slab with Cl, CO and an adatom, a finer k-mesh than the energies' moved an energy of adsorption by up to 0.02 eV (1.3%), a wider cell (where the site was the same) by 0.006 eV (0.4%), and more held layers by 0.03 eV (1.7%), where the percentages are of those energies' mean size. The clean slab has no moment in rev-vdW-DF2, but r²SCAN+rVV10 has a magnetic state that is 2 meV an atom lower, which isn't used.", "method": "Plane-wave PAW DFT in our DFT code. rev-vdW-DF2 made the structures and vibrations, from starts that learned potentials proposed, and r²SCAN+rVV10, optB88-vdW and RPBE are single points on those structures. optB88-vdW is close kin to rev-vdW-DF2, so their agreement shows little. RPBE has no dispersion, so it binds large fragments too weakly, to the slab and to each other. A star marks what is adsorbed. Energies are electronic, with no zero-point energy unless they say so. PET-MAD ran with D3 dispersion. The slab is Rh120, with its lowest 60 atoms held, in a cell of 1.78 nm² by 27.5 Å, with a dipole correction. Its k-mesh is 2×2 shifted for structures and 2×2 shifted for energies, which are extrapolated from a Gaussian smearing of 0.2 eV. Each energy had a search for lower electronic states. rev-vdW-DF2's also tested for a magnet, and the other methods have spin only where it found one. In a bond or a structure the slab's atoms are marked (s) and the layer's (l), and z is from the slab's highest atom under the layer alone. Atoms count as bonded within 1.22 times the sum of their covalent radii plus 0.1 Å, and hollows of different stacking aren't told apart. Wavenumbers are with the slab held still, so by the reduced mass the stretch of a bond to one of its atoms is too low, by up to about half where that atom is much the lighter. The layer is held still too, so the stretch of a heavy atom's bond to one of its light atoms can be several times too low. The layer's copies are spectators, and whatever the equation names is added to them. Every structure has that same count, which stay whole on the slab but are arranged anew, and its energy is taken against the layer alone, as its own search arranged it, which needn't be the lowest way. What is added can squeeze the spectators into the rest of a small cell, which can cost more than on a wide face at this coverage. Only a metal atom that is added, bare or in a complex, may bond to spectators, and not if one of its ligands is their like. Any other bond to one counts as another species, and so as another step. Whether such a layer would form, or last at a process's temperature, isn't tested here.", "the_layer_alone_in_rev-vdW-DF2": {"copies_by_their_bonds": {"C to 1 Rh (×2); O to 1 Rh (×2)": 3}}, "known_errors": ["Against 9 binding energies of H, O and small molecules on Ru, Rh and Ir, derived from measurements, the mean absolute error was 0.33 eV (29% of the mean size) in rev-vdW-DF2, 0.49 (43%) in r²SCAN+rVV10, 0.33 (29%) in optB88-vdW and 0.29 (25%) in RPBE. In rev-vdW-DF2, all of them were too strong. RPBE's error is mostly that of NH₃ and two alkanes, which it binds too weakly or not at all. In rev-vdW-DF2, 7 differences between them of over 0.2 eV (0.61 on average) were 25% off, and 100% had the right sign. So rev-vdW-DF2 missed our pass mark (0.2 eV and 25%, with differences under 50% off and 85% right in sign). Trends between faces are barely tested. No measured case had a halogen, a precursor or a large ligand, or was on Mo or a compound.", "That check is of clean faces. Among spectators only two values were checked, water's binding among O on Ru and CO's barrier to burning among O on Rh (with 0.44 of a layer, against the measured 0.5), and the mean absolute error was 0.18 eV (20% of the mean size) in rev-vdW-DF2, 0.33 (37%) in r²SCAN+rVV10, 0.18 (21%) in optB88-vdW and 0.27 (30%) in RPBE. These are too few for a pass.", "A lower arrangement may exist. A fragment that is no step's reactant has seldom had such a start.", "Of 161 random states and tops on covered faces, a search twice as long from another seed found one lower by over 0.1 eV for 29 (18%), by 1.12 eV at most, and only a higher one for 25. It found one for 1 of the 2 that had none.", "In 14 random cases with no spin in the narrower cells, VASP's r²SCAN+rVV10 gave the saddles' heights over their two ends within 0.008 eV of this program's on average (1.0% of their mean size), and 0.04 eV at worst."], "search": "The learned potential PET-MAD relaxed 66 starts, and then 32 changes to the lowest. Some were set aside, as it bonded to a spectator (10 starts); it broke up (7 starts). Another learned potential relaxed the lowest again. DFT relaxed 4 of the proposed structures.", "reaction": "CH4(g) + H2O(g) → HCO* + 2.5 H2(g)", "its_energy_eV": {"covered": {"rev-vdW-DF2": 0.95, "r²SCAN+rVV10": 1.08, "optB88-vdW": 0.87, "RPBE": 1.52, "range": "0.65 eV, 59% of their mean size (0.21 eV without RPBE)", "signs": "agree"}, "clean": {"rev-vdW-DF2": 1.01, "r²SCAN+rVV10": 0.96, "optB88-vdW": 1.05, "RPBE": 1.9}}, "rise_from_the_clean_face_eV": {"rev-vdW-DF2": -0.05, "r²SCAN+rVV10": 0.12, "optB88-vdW": -0.18, "RPBE": -0.38, "range": "0.50 eV, 274% of their mean size (0.30 eV without RPBE)", "signs": "differ"}, "in_rev-vdW-DF2": {"bonded": "C to 1 Rh; O to 1 Rh", "bonded_on_the_clean_face": "C to 3 Rh; O to 2 Rh", "bonds_to_the_slab_Å": {"C1–Rh(s)": [1.92], "O3–Rh(s)": [2.12]}, "own_bonds_Å": {"C1–H2": 1.11, "C1–O3": 1.25}, "bader_charge_e": -0.19, "bader_charges_e": {"C1": 0.71, "H2": 0.12, "O3": -1.02}, "work_function_eV": {"the_layer_alone": 5.8, "with_it": 5.75}, "wavenumbers_cm-1": "69 192 215 343 533 728 1158 1437 2851", "to_the_nearest_spectators_Å": ["H2–O(l) 3.10", "O3–F(l) 3.22", "C1–F(l) 3.99"], "structure_Å": "C1 0.00 0.00 1.75; H2 0.19 -0.67 2.63; O3 -0.22 1.21 1.95; Rh(s) 0.04 -0.72 -0.02; Rh(s) -0.46 1.89 -0.05; O(l) 0.44 -3.69 2.00; F(l) 1.83 3.20 3.43; F(l) -3.19 -2.38 1.93"}, "notes": ["Some of the clean face's values are from a cell of another width."], "run_times": ["a search for a fragment's layers with the learned potential PET-MAD (218 atoms): 7,872 s on 16 vCPUs (AMD EPYC).", "anneals by molecular dynamics, and relaxations with a learned potential, and not DFT (162 atoms): 142 s on one shared H100.", "relaxations with a learned potential, and not DFT, 2 runs (162 to 165 atoms): 2 to 3 s each on one shared H100.", "rev-vdW-DF2 relaxation of a slab in our DFT code, 9 runs (162 to 165 atoms): 321 to 2,336 s each on 16 vCPUs (AMD EPYC, Intel Xeon).", "rev-vdW-DF2 single point on a slab in our DFT code, with a search for lower electronic states, 3 runs (162 to 165 atoms): 86 to 1,220 s each on 16 vCPUs (AMD EPYC, Intel Xeon).", "a search for a fragment's poses with the learned potential PET-MAD (123 atoms): 238 s on 16 vCPUs (AMD EPYC).", "a search for a fragment's poses among spectators with the learned potential PET-MAD (165 atoms): 837 s on 16 vCPUs (AMD EPYC).", "r²SCAN+rVV10 single point on a slab in our DFT code, with a search for lower electronic states, 2 runs (162 to 165 atoms): 538 to 1,033 s each on 16 vCPUs (AMD EPYC, Intel Xeon).", "optB88-vdW single point on a slab in our DFT code, with a search for lower electronic states, 2 runs (162 to 165 atoms): 151 to 173 s each on 16 vCPUs (AMD EPYC, Intel Xeon).", "RPBE single point on a slab in our DFT code, with a search for lower electronic states, 2 runs (162 to 165 atoms): 92 to 118 s each on 16 vCPUs (AMD EPYC).", "rev-vdW-DF2 force constants of an adsorbate by finite differences in our DFT code (165 atoms): 1,104 s on 16 vCPUs (AMD EPYC)."]}